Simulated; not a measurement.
{"formula": "Fr2NaSbBr6", "space_group": "Fm-3m", "property": "electric field gradients and quadrupole couplings", "method": {"name": "r²SCAN+rVV10", "program": "dft", "known_error": "In our tests on 74 crystals, 83 quadrupole couplings of various elements lay typically 10% from the measured ones, and within 25% four times in five, though small ones can be far off."}, "notes": ["The gradients are for atoms at rest. Vzz is the tensor's principal value of largest size. A coupling is the size of eQVzz/h, for the isotope's tabulated quadrupole moment Q (Stone, IAEA, INDC(NDS)-0833, 2021).", "Spin–orbit coupling is left out, which can move the gradients at and beside Sb. In our tests it moved some heavy elements' by next to nothing, and Bi's in Bi₂Se₃ by over half.", "The remaining notes are on the crystal's structure and ground state.", "Nearly all the compounds of Fr from which the hull is built are copies of like elements' compounds, so a missing competing phase is likelier than usual.", "The gap of a halide in r²SCAN+rVV10 is typically 25 to 35% too narrow, by our tests."], "structure": {"cell": {"a": 11.287}, "sites": [["Fr", "8c", 0.25, 0.25, 0.25], ["Na", "4a", 0, 0, 0], ["Sb", "4b", 0.5, 0.5, 0.5], ["Br", "24e", 0.2531, 0, 0]], "relaxed_in": "r²SCAN+rVV10", "starting_structure": "a guess, made by putting other elements into another crystal's structure, with its cell estimated from like compounds, by learned potentials and a fit to DFT's volumes"}, "values": {"sites": {"Fr": {"Vzz_1e21_V_per_m2": 0.0}, "Na": {"Vzz_1e21_V_per_m2": 0.0}, "Sb": {"Vzz_1e21_V_per_m2": 0.0}, "Br": {"Vzz_1e21_V_per_m2": 23.9, "asymmetry": 0.0, "Vzz_axis": "along ⟨100⟩ (along its bonds to Na and Sb)", "isotope": "79Br", "quadrupole_coupling_size_MHz": 178, "highest_NQR_line_MHz": 89.1}}}, "ground_state": {"method": "r²SCAN+rVV10", "program": "dft", "energy_above_hull_meV_per_atom": 10, "magnetic_order": "none"}, "notes_on_the_results": {"notes": ["Among the atoms of Br, Vzz lies along 3 different directions.", "By Löwdin's projections, Br's p orbital along the axis of Vzz holds 1.68 electrons, and the two across it 1.94 each on average. These counts move charge from anions to cations, so they compare only between sites with like neighbours, and to about 0.03 electron. In our tests such counts followed large changes of a gradient, but not always those of about 10%."]}, "run_times": {"this_property": ["r²SCAN+rVV10 single point with electric field gradients (10 atoms, 5×5×5 k-mesh): 32 s on 4 vCPUs (Intel Xeon).", "r²SCAN+rVV10 single point (10 atoms, 5×5×5 k-mesh): 12 s on 4 vCPUs (AMD EPYC).", "Together these used 2.9 vCPU-minutes."]}}